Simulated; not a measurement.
{"formula": "Bi2P4O13", "space_group": "C2/c", "property": "orbital make-up of the electronic states", "method": {"name": "r²SCAN, with Löwdin's projections of the states", "program": "our DFT code", "known_error": "In our tests on 61 crystals, our DFT code and VASP agreed within 0.05 eV on a centre and 1 point on a share nine times in ten, but another choice of orbitals often changes a share by 10 to 60% of itself, and typically moves a centre by 0.1 eV, or by 0.3 for an early metal's d and 0.7 for a metal's p."}, "notes": ["Our DFT code projects the states on free atoms' orbitals, made orthogonal by Löwdin's method, and our own script averages over energy, so counts and shares are approximate.", "A shell's centre is the mean energy of the middle 80% of its filled states, over all its element's atoms, and its marks are the means around their 10% and 90% points. Its count includes its share of the bonds, so a formally empty shell has one too.", "What a shell has below the lowest energy that is counted, as in the 2s bands of N, O and F, is left out, so its count can be short.", "Energies are from the valence-band top, and states are counted down to −12 eV, or −17 for Bi 6s. A shell may have gaps between its marks, so its centre is a mean and needn't be a level. Weight in a distant band can pull a mark far out, and the centre too.", "The shares of the highest filled and the lowest empty state are means over any states that are degenerate with them. Those within 0.3 eV can differ, since a flatter band nearby can outweigh that state.", "The rest of the states lies in shells that aren't named, such as most elements' outer s, or in no orbital, as between the atoms.", "These states are calculated without spin–orbit coupling, which would split Bi 6p.", "The remaining notes are on the crystal's structure and ground state.", "With spin–orbit coupling a gap in r²SCAN is usually too narrow, so it needn't be nearer the real one than the gap without."], "structure": {"cell": {"a": 12.035, "b": 6.906, "c": 13.291, "beta": 106.4}, "sites": [["Bi", "8f", 0.1963, -0.0003, 0.0597], ["P", "8f", 0.0105, 0.3569, 0.3632], ["P", "8f", 0.2303, 0.4942, 0.1592], ["O", "4e", 0, 0.267, 0.25], ["O", "8f", 0.0018, 0.1941, 0.4343], ["O", "8f", 0.0966, 0.4994, 0.1569], ["O", "8f", 0.112, 0.4926, 0.3935], ["O", "8f", 0.1999, 0.0061, 0.7272], ["O", "8f", 0.2476, 0.1802, 0.9025], ["O", "8f", 0.249, 0.3276, 0.5988]], "relaxed_in": "r²SCAN", "starting_structure": "a measured one from the Crystallography Open Database"}, "values": {"filled_shells": {"Bi 6s": {"electrons_per_atom": 1.9, "centre_eV": -7.4, "lower_mark_eV": -10.3, "upper_mark_eV": -0.9}, "Bi 6p": {"electrons_per_atom": 1.2, "centre_eV": -4.45, "lower_mark_eV": -6.7, "upper_mark_eV": -1.4}, "P 3p": {"electrons_per_atom": 1.1, "centre_eV": -5.56, "lower_mark_eV": -9.8, "upper_mark_eV": -2.1}, "O 2p": {"electrons_per_atom": 5.0, "centre_eV": -2.87, "lower_mark_eV": -7.3, "upper_mark_eV": -0.6}}, "shares_within_0.3_eV_of_the_valence_band_top_percent": {"O 2p": 90, "Bi 6s": 6, "Bi 6p": 1, "P 3p": 1, "the rest": 2}, "shares_within_0.3_eV_of_the_conduction_band_bottom_percent": {"Bi 6p": 69, "O 2p": 6, "P 3p": 3, "the rest": 21}, "shares_of_the_highest_filled_state_percent": {"O 2p": 95, "Bi 6s": 3, "the rest": 1}, "shares_of_the_lowest_empty_state_percent": {"Bi 6p": 68, "P 3p": 4, "O 2p": 4, "the rest": 24}}, "ground_state": {"method": "r²SCAN", "program": "our DFT code", "energy_above_hull_meV_per_atom": 0, "magnetic_order": "none"}, "notes_on_the_results": {"notes": ["The remaining notes are on the crystal's structure and ground state.", "Without spin–orbit coupling, a wide gap in r²SCAN of an oxide of Bi is typically within about 10% of the measured edge of absorption."]}, "run_times": {"this_property": ["Our DFT code, r²SCAN single point with density of states (38 atoms, 75 k-points, 500-point k-mesh for the density of states): 79 s on 16 vCPUs (AMD EPYC)."]}}